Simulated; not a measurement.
{"formula": "H5As3O10", "space_group": "P-1", "property": "Seebeck coefficient against doping and temperature", "of": {"carriers": "electrons"}, "method": {"name": "Boltzmann equation at a constant relaxation time, on r²SCAN's bands with spin–orbit coupling and without rVV10", "program": "The DFT code and BoltzTraP2 26.3.1", "known_error": "In our only tests with gaps over 1 eV in r²SCAN, on three oxides and TiCoSb, whose gaps reach 2.2 eV, it fell short of all 14 measured coefficients, typically by a third."}, "notes": ["BoltzTraP2 interpolated the bands from 225 k-points that symmetry leaves distinct, and misses further points near the edges by about 1 meV.", "Each mass is that of one parabolic band with as many electrons and the same conductivity or Seebeck coefficient.", "The values without an axis are for grains of all orientations side by side. In so low a symmetry the axes are the conductivity's principal ones, which are found anew at each doping and temperature.", "While one sign of carrier conducts, the coefficient depends on how the relaxation time changes with energy, and not on its length. The second set of values has scattering in proportion to the density of states, which in doped crystals missed measurements by more, nearly always falling short, and sometimes had the wrong sign.", "The highest power factor is sought among the dopings of 10¹⁷ to 10²¹ per cm³ that give the coefficient the carriers' own sign, and leave the Fermi level within 0.5 eV of the gap.", "Doping only moves the Fermi level in the static crystal's bands, which is crude at 10²¹ per cm³. Phonon drag and polarons are left out, and whether the crystal can be so doped or so heated isn't calculated.", "The remaining notes are on the crystal's structure and ground state.", "The gap in r²SCAN+rVV10 is typically 20 to 30% too narrow, by our tests."], "caution": "Some of these results are doubtful; see the notes after them.", "structure": {"cell": {"a": 4.666, "b": 5.645, "c": 7.128, "alpha": 100.49, "beta": 98.03, "gamma": 100.67}, "sites": [["H", "1a", 0, 0, 0], ["H", "2i", 0.2205, 0.6654, 0.8937], ["H", "2i", 0.439, 0.3009, 0.3293], ["As", "1f", 0.5, 0, 0.5], ["As", "2i", 0.1079, 0.2591, 0.7727], ["O", "2i", 0.0004, 0.794, 0.021], ["O", "2i", 0.1817, 0.735, 0.3979], ["O", "2i", 0.3228, 0.5515, 0.8169], ["O", "2i", 0.3341, 0.0633, 0.7229], ["O", "2i", 0.3096, 0.1986, 0.3945]], "relaxed_in": "r²SCAN+rVV10", "starting_structure": "a calculated one from the Materials Project"}, "values": {"net_doping_per_cm3": [1e+18, 1e+19, 1e+20, 1e+21], "seebeck_coefficient_microvolt_per_K": {"300 K": [-414, -223, -74, null], "600 K": [-506, -310, -134, null], "900 K": [-560, -363, -178, null]}, "seebeck_coefficient_with_scattering_by_density_of_states_microvolt_per_K": {"300 K": [-363, -178, -46, null], "600 K": [-454, -259, -91, null], "900 K": [-505, -309, -128, null]}, "seebeck_coefficient_by_axis_microvolt_per_K": {"best conducting": {"300 K": [-415, -223, -75, null], "600 K": [-506, -310, -134, null], "900 K": [-561, -364, -179, null]}, "second": {"300 K": [-414, -223, -74, null], "600 K": [-505, -309, -133, null], "900 K": [-560, -363, -177, null]}, "third": {"300 K": [-414, -222, -74, null], "600 K": [-505, -309, -133, null], "900 K": [-559, -362, -176, null]}}, "conductivity_over_relaxation_time_1e18_per_ohm_m_s": {"300 K": [0.051, 0.5, 4.7, null], "600 K": [0.048, 0.48, 4.6, null], "900 K": [0.046, 0.46, 4.4, null]}, "conductivity_over_relaxation_time_by_axis_1e18_per_ohm_m_s": {"best conducting": {"300 K": [0.057, 0.56, 5.3, null], "600 K": [0.054, 0.54, 5.2, null], "900 K": [0.052, 0.52, 5.0, null]}, "second": {"300 K": [0.049, 0.48, 4.5, null], "600 K": [0.046, 0.46, 4.4, null], "900 K": [0.044, 0.44, 4.2, null]}, "third": {"300 K": [0.047, 0.47, 4.4, null], "600 K": [0.045, 0.44, 4.2, null], "900 K": [0.042, 0.42, 4.0, null]}}, "fermi_level_above_the_conduction_band_bottom_eV": {"300 K": [-0.06, 0.01, 0.13, null], "600 K": [-0.17, -0.05, 0.12, null], "900 K": [-0.31, -0.13, 0.09, null]}, "conductivity_mass_in_electron_masses": {"300 K": [0.56, 0.56, 0.59, null], "600 K": [0.58, 0.59, 0.61, null], "900 K": [0.61, 0.62, 0.64, null]}, "seebeck_mass_in_electron_masses": {"300 K": [0.54, 0.54, 0.55, null], "600 K": [0.55, 0.55, 0.56, null], "900 K": [0.56, 0.56, 0.57, null]}, "highest_power_factor_over_relaxation_time_1e10_W_per_m_K2_s": {"300 K": 3.0, "600 K": 8.2, "900 K": 14}, "doping_at_that_power_factor_per_cm3": {"300 K": 4e+19, "600 K": 1e+20, "900 K": 2e+20}, "seebeck_coefficient_at_that_power_factor_microvolt_per_K": {"300 K": -131, "600 K": -136, "900 K": -140}, "gap_of_these_bands_eV": 4.22}, "ground_state": {"method": "r²SCAN+rVV10", "program": "dft", "energy_above_hull_meV_per_atom": 0, "magnetic_order": "none"}, "notes_on_the_results": {"notes": ["The bands have a gap of 4.22 eV, against a gap of 4.22 eV without spin–orbit coupling.", "Within 0.3 eV of their bottom, the conduction bands have minima at Γ (one valley).", "A null Seebeck coefficient at one doping is where the Fermi level would lie over 0.5 eV beyond the gap, which wasn't calculated."]}, "run_times": {"this_property": ["r²SCAN single point (18 atoms, 60 k-points): 12 s on 4 vCPUs (AMD EPYC).", "r²SCAN single point (18 atoms, 240 k-points): 9 s on 16 vCPUs (AMD EPYC).", "r²SCAN single point with band energies, 2 runs (18 atoms, 60 k-points): 7 s (bands at 30 k-points) and 11 s (bands at 212 k-points) on 16 vCPUs (AMD EPYC).", "r²SCAN+SOC single point with band energies, 3 runs (18 atoms, 60 k-points): from 12 s (bands at 20 k-points) to 52 s (bands at 122 k-points) on 16 vCPUs (Intel Xeon), summing to 1.8 min.", "BoltzTraP2, band interpolation and Boltzmann transport (18 atoms, 10 bands, 225 irreducible k-points): 7 s on 4 vCPUs (AMD EPYC).", "BoltzTraP2, band interpolation and search for valleys (18 atoms, 10 bands, 225 irreducible k-points): 4 s on 4 vCPUs (AMD EPYC).", "Together these used 37 vCPU-minutes."]}}